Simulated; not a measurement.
{"reaction": "ZrI(OMe)3 → ZrI(OMe)2 + OMe", "what": "Loss of OMe from iodotrimethoxozirconium as a radical, in the gas", "ligands": {"OMe": "methoxo"}, "about": "Each species is calculated as one uncharged molecule in vacuum, in its lowest form found, whatever its form in a real solid, liquid or vapour. Molecules are chosen to fill series, and some have never been made.", "series": ["Loss of OMe from MI(OMe)3 as a radical, in the gas", "Loss of X from ZrIX3 as a radical, in the gas", "Loss of OMe from Zr(OMe)3Z as a radical, in the gas"], "method": {"program": "Our DFT code, in Gaussian basis sets, with all electrons and scalar relativity (X2C).", "structures": "Shapes, conformers and spins were searched with the learned potential OrbMol-v2. The lowest few of each spin were then relaxed in PBE0-D3(BJ), which also gave the harmonic vibrations. That used x2c-TZVPPall on C and H, and the energies' basis on other atoms.", "energies": "Single points on those structures, each with a search for lower electronic states, in x2c-TZVPPall (quadruple zeta from K on) with added diffuse functions, and with no counterpoise correction. Open shells are unrestricted, and so is a singlet where that lowers it. Each species has the spin that is lowest in ωB97M-V, which is the main method. ωB97M(2) is a double hybrid. Its second-order term can fail badly for a partly filled d shell, above all in the first row.", "CCSD(T)": "On restricted Hartree–Fock orbitals, in x2c-TZVPPall, plus MP2's change on going to x2c-QZVPPall with added diffuse functions. Hf to Hg instead have cc-pwCVTZ-PP and cc-pwCVQZ-PP, with core potentials. The valence is correlated, with any shells just under it, and the rest is frozen. It isn't extrapolated to a complete basis.", "ωB97M-V in PySCF": "A repeat in a second code, PySCF, on the same structures, in def2-TZVPPD, which has core potentials beyond Kr and otherwise no relativity.", "thermal_terms": "An ideal gas at 1 bar, of rigid rotors with PBE0-D3(BJ)'s unscaled harmonic vibrations. The entropy of modes under about 100 cm⁻¹ is damped by Grimme's formula. Only one conformer counts, so entropies and free energies of floppy molecules are rough. All the methods share these terms, and the spin–orbit shift.", "charges_and_bond_orders": "Intrinsic charges and spin populations come from our DFT code's own form of intrinsic atomic orbitals, and bond orders are Wiberg–Mayer indices in similar orbitals.", "spin_orbit_coupling": "Its shift is that of self-consistent two-component PBE0, in a triple-zeta basis with spin–orbit core potentials on heavy atoms. A light degenerate radical has its first-order lowering instead, and a free F, Cl or Br atom has its hydride's shift plus that lowering (an atom's from our DFT code's built-in PBE atom)."}, "check_against_measurements": "This reaction counts as unchecked, as the check had too few cases like it. On 30 measured transition metals' bond enthalpies (nearly all to F, Cl or methyl, and none of them to Zr or Hf), ωB97M-V is off by a mean of 18 kJ/mol (4.8%), and passes the marks that were set beforehand.", "check_of_the_search": "Of 139 random reactions that were searched again, with 2.5 times the effort and other random starts, 0 of 263 species and 2 of 32 saddles came out over 4 kJ/mol lower. The largest fall in a barrier was 41 kJ/mol (13%). The reaction enthalpies moved by a mean of 0.1 kJ/mol (0.04%). That leaves out 1 whose repeat hadn't ended.", "products_less_reactants": {"enthalpy_at_298_K_kJ_per_mol": {"ωB97M-V": 469.8, "PBE0-D3(BJ)": 455.1, "r²SCAN-D4": 451.9, "ωB97M(2)": 475.8, "CCSD(T)": 479.9, "ωB97M-V in PySCF": 469.9}, "agreement": "The 6 values agree on its sign. They span 28 kJ/mol, or 6% of ωB97M-V's.", "its_parts_kJ_per_mol": {"ωB97M-V electronic energy": 484.1, "spin–orbit shift": -0.9, "PBE0-D3(BJ) zero-point energy": -14.0, "heating to 298 K": 0.8}, "PBE0-D3(BJ)_entropy_at_298_K_J_per_mol_K": 174, "ωB97M-V_Gibbs_energy_at_1_bar_kJ_per_mol": {"298 K": 418, "500 K": 380, "700 K": 341}, "D3(BJ)_dispersion's_part_of_PBE0's_value_kJ_per_mol": 8.6}, "the_broken_bond_in_PBE0-D3(BJ)": {"ligand": "OMe", "distances_Å": {"Zr–O": 1.902}, "bond_order": 1.03, "relaxed_force_constant_N_per_m": 407, "ligand's_intrinsic_charge_e": -0.34, "ligand's_Bader_charge_e": -0.62, "electronic_energy_to_part_the_unrelaxed_fragments_kJ_per_mol": 501, "their_relaxation_afterwards_kJ_per_mol": {"the rest": -28, "the ligand": -5}}, "ceilings_on_the_rate": {"method": "A rough ceiling, as no path was searched: the equilibrium constant, times the rate at which the two products would rejoin if every collision of hard spheres 5 Å across did so, and at most kT/h. A barrier to rejoining, a change of spin or the need to line up makes the real rate lower, perhaps by powers of ten. It's the forward rate alone, in the high-pressure limit, so a small molecule at a reactor's pressure can be far slower, and a surface far faster. The rates aren't checked against measurements, and an error of 10 kJ/mol changes one 8-fold at 300 °C. The methods share their entropies, whose error can be tenfold too, and isn't in the spread.", "200 °C": {"log10_of_the_rate_per_s": {"ωB97M-V": -32.6, "PBE0-D3(BJ)": -31.0, "r²SCAN-D4": -30.6, "ωB97M(2)": -33.3, "CCSD(T)": -33.7}, "spread_across_methods_in_powers_of_ten": 3.1, "in_ωB97M-V": {"set_by": "the products' parting", "ΔH_kJ_per_mol": 468, "log10_of_the_prefactor_of_exp(−ΔH/RT)_per_s": 19.1}}, "300 °C": {"log10_of_the_rate_per_s": {"ωB97M-V": -23.5, "PBE0-D3(BJ)": -22.1, "r²SCAN-D4": -21.9, "ωB97M(2)": -24.0, "CCSD(T)": -24.4}, "spread_across_methods_in_powers_of_ten": 2.5, "in_ωB97M-V": {"set_by": "the products' parting", "ΔH_kJ_per_mol": 468, "log10_of_the_prefactor_of_exp(−ΔH/RT)_per_s": 19.1}}, "400 °C": {"log10_of_the_rate_per_s": {"ωB97M-V": -17.1, "PBE0-D3(BJ)": -15.9, "r²SCAN-D4": -15.7, "ωB97M(2)": -17.5, "CCSD(T)": -17.9}, "spread_across_methods_in_powers_of_ten": 2.2, "in_ωB97M-V": {"set_by": "the products' parting", "ΔH_kJ_per_mol": 466, "log10_of_the_prefactor_of_exp(−ΔH/RT)_per_s": 19.1}}}, "species": [{"species": "ZrI(OMe)3", "name": "iodotrimethoxozirconium", "formula": "C3H9IO3Zr", "spin": "singlet", "starts_relaxed": {"by the learned potential": 32, "by DFT, until clearly higher": 1}, "in_PBE0-D3(BJ)": {"bonds_to_the_centre": [{"ligand": "I", "count": 1, "distances_Å": {"Zr–I": 2.777}, "bond_order": 0.88, "relaxed_force_constant_N_per_m": 134, "ligand's_intrinsic_charge_e": -0.44}, {"ligand": "OMe", "count": 3, "distances_Å": {"Zr–O": 1.902}, "bond_order": 1.03, "relaxed_force_constant_N_per_m": 407, "ligand's_intrinsic_charge_e": -0.34}], "angles_degrees": {"I–Zr–O": [109], "O–Zr–O": [110]}, "centre's_charge_e": {"intrinsic": 1.46, "Bader": 2.52}, "dipole_moment_D": 4.23, "highest_filled_level_eV": -7.09, "orbital_gap_eV": 6.59, "zero_point_energy_kJ_per_mol": 328.4, "entropy_at_298_K_J_per_mol_K": 507, "strongest_harmonic_infrared_bands_[cm⁻¹,km/mol]": [[536, 211], [1207, 1317], [1252, 251], [3018, 311], [3090, 165]], "atoms_Å": "Zr 0.000 0.000 0.000; I -2.354 1.471 -0.095; C 2.539 1.819 -1.032; O 1.437 1.090 -0.601; H 3.005 1.337 -1.896; H 3.283 1.900 -0.234; H 2.232 2.828 -1.322; C -0.231 -2.657 -1.926; O -0.174 -1.522 -1.126; H -0.103 -3.560 -1.323; H -1.199 -2.713 -2.432; H 0.555 -2.632 -2.686; C 0.612 -0.993 3.076; O 0.313 -0.552 1.792; H 0.798 -2.071 3.079; H -0.225 -0.785 3.748; H 1.500 -0.485 3.461"}}, {"species": "ZrI(OMe)2", "name": "iododimethoxozirconium", "formula": "C2H6IO2Zr", "spin": "doublet", "⟨S²⟩_in_ωB97M-V": 0.751, "starts_relaxed": {"by the learned potential": 32, "by DFT, until clearly higher": 1}, "in_PBE0-D3(BJ)": {"bonds_to_the_centre": [{"ligand": "I", "count": 1, "distances_Å": {"Zr–I": 2.76}, "bond_order": 0.9, "relaxed_force_constant_N_per_m": 135, "ligand's_intrinsic_charge_e": -0.44}, {"ligand": "OMe", "count": 2, "distances_Å": {"Zr–O": 1.896}, "bond_order": 1.08, "relaxed_force_constant_N_per_m": 407, "ligand's_intrinsic_charge_e": -0.32}], "angles_degrees": {"I–Zr–O": [121], "O–Zr–O": [118]}, "centre's_charge_e": {"intrinsic": 1.09, "Bader": 1.94}, "centre's_intrinsic_spin_population": 1.05, "dipole_moment_D": 3.95, "highest_filled_level_eV": -5.02, "orbital_gap_eV": 3.44, "zero_point_energy_kJ_per_mol": 218.9, "entropy_at_298_K_J_per_mol_K": 448, "strongest_harmonic_infrared_bands_[cm⁻¹,km/mol]": [[537, 93], [1198, 663], [1227, 324], [3023, 190], [3098, 98]], "atoms_Å": "Zr 0.000 0.000 0.000; I 0.165 2.751 -0.153; C -0.544 -1.571 2.836; O -0.320 -0.867 1.656; H -0.294 -2.628 2.706; H -1.595 -1.495 3.127; H 0.071 -1.163 3.642; C 0.327 -1.946 -2.630; O 0.200 -1.089 -1.540; H 1.355 -1.934 -3.001; H -0.337 -1.629 -3.439; H 0.069 -2.970 -2.347"}}, {"species": "OMe", "name": "methoxyl radical", "formula": "CH3O", "smiles": "C[O]", "spin": "doublet", "⟨S²⟩_in_ωB97M-V": 0.754}], "run_times": ["search over shapes, conformers and spins, with the learned potential OrbMol-v2, 3 runs (5 to 17 atoms): 16 to 87 s each on 4 vCPUs (AMD EPYC).", "PBE0-D3(BJ) relaxations and vibrations, in our DFT code, 2 runs (12 to 17 atoms): 384 to 393 s each on 8 vCPUs (AMD EPYC).", "single points in four functionals, with PBE0's charges and bond orders, in our DFT code, 2 runs (12 to 17 atoms): 167 to 180 s each on 8 vCPUs (AMD EPYC).", "PBE0-D3(BJ) relaxations and vibrations, in our DFT code (5 atoms): 26 s on 4 vCPUs (AMD EPYC).", "single points in four functionals, with PBE0's charges and bond orders, in our DFT code (5 atoms): 17 s on 4 vCPUs (AMD EPYC).", "PBE0 single points without and with spin–orbit coupling, in our DFT code (17 atoms): 16 s on 8 vCPUs (AMD EPYC).", "CCSD(T) in a triple-zeta basis, and MP2 in a quadruple-zeta one, in our DFT code (17 atoms): 345 s on 32 vCPUs (AMD EPYC).", "PBE0 single points without and with spin–orbit coupling, in our DFT code, 2 runs (5 to 12 atoms): 7 to 114 s each on 4 vCPUs (AMD EPYC).", "CCSD(T) in a triple-zeta basis, and MP2 in a quadruple-zeta one, in our DFT code (12 atoms): 1,560 s on 16 vCPUs (AMD EPYC).", "CCSD(T) in a triple-zeta basis, and MP2 in a quadruple-zeta one, in our DFT code (5 atoms): 16 s on 4 vCPUs (AMD EPYC).", "PBE0-D3(BJ) single points of the two unrelaxed fragments, in our DFT code (12 atoms): 23 s on 8 vCPUs (AMD EPYC)."]}